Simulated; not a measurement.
{"formula": "K4SmHo3Se8", "space_group": "R-3m", "property": "band gap", "method": {"name": "HSE06, without phonons or spin–orbit coupling", "program": "our DFT code", "known_error": "In our tests on six semiconductors with 4f electrons in the core, HSE06's gap was narrower than the measured one, mostly an edge of absorption, by 0.35 eV on average and by up to 0.6."}, "notes": ["Whether the gap is direct is left open, since the calculated cell is nearly 4 copies of a smaller one, whose bands it folds together.", "Real 4f levels can lie within the gap, and absorb light below it.", "The remaining notes are on the crystal's structure and ground state.", "Sm and Ho are calculated as trivalent, with their 4f electrons held in the core, so those moments and levels are left out. Their PAW files are pslibrary's, regenerated with an added f projector that was set by agreement with VASP.", "Sm's empty 4f level may really lie below the conduction band, and narrow the gap."], "structure": {"cell": {"a": 8.348, "c": 22.663}, "sites": [["K", "3a", 0, 0, 0], ["K", "9e", 0.5, 0, 0], ["Sm", "3b", 0, 0, 0.5], ["Ho", "9d", 0.5, 0, 0.5], ["Se", "6c", 0, 0, 0.2353], ["Se", "18h", 0.1639, 0.8361, 0.0972]], "relaxed_in": "r²SCAN+rVV10", "starting_structure": "a calculated one from the Alexandria database"}, "values": {"band_gap_eV": 2.68, "gap_type": null, "least_direct_gap_eV": null}, "ground_state": {"method": "r²SCAN+rVV10", "program": "our DFT code", "energy_above_hull_meV_per_atom": 2, "band_gap_eV": 2.22, "magnetic_order_without_4f_moments": "none"}, "run_times": {"this_property": ["Our DFT code, HSE06 single point with band energies (16 atoms, 25 k-points, bands at 2 k-points): 2.9 min on 16 vCPUs (Intel Xeon)."]}}